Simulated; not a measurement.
{"formula": "GaN", "space_group": "Fm-3m", "property": "lattice thermal conductivity", "of": {"temperature_K": 300}, "method": {"name": "the phonons' Boltzmann equation with three-phonon, four-phonon and isotope scattering, and wave-like tunnelling between branches, on forces from r²SCAN", "program": "The DFT code, phono3py 4.13 and FourPhonon 1.3, with our own scripts for the force constants", "known_error": "In our test of r²SCAN near 300 K on 7 crystals with such strongly damped phonons, it was typically a factor of 1.4 from the measured value, and mostly too low."}, "notes": ["The conductivity is a mean over directions, for the perfect lattice as it is at 0 K, whether or not that survives to this temperature.", "The force constants were fitted to the forces in 72 randomly displaced supercells, with Born charges found by perturbation theory with r²SCAN.", "The strongest bonds set the cubic forces' share, which says little of a loosely held atom.", "The carriers' medians are weighted by the heat that each mode carries, and that of the free path needn't be the product of the other two. These medians follow whichever modes still carry the heat, so more scattering can raise them.", "Branches are counted from the lowest at each wavevector.", "The phonons' mesh has 9,261 wavevectors, and a listed mode's share of the heat is that of all its equivalent wavevectors together. The modes nearest Γ also stand for the longer waves that the mesh misses, so their shares, and those of the lowest frequencies, depend on the mesh.", "Tunnelling between branches is in the conductivity, and is left out of the shares of the heat and of the medians.", "Wavevectors q are in the reciprocal axes of the conventional cell.", "The remaining notes are on the crystal's structure and ground state.", "A real form can lie above another if it is made at high pressure or temperature. DFT can also misrank two forms, as r²SCAN puts rutile above anatase, and hcp Co above bcc.", "The gap in r²SCAN is typically 20 to 30% too narrow, by our tests."], "caution": "Some of these results are doubtful; see the notes after them.", "structure": {"cell": {"a": 4.217}, "sites": [["Ga", "4a", 0, 0, 0], ["N", "4b", 0.5, 0.5, 0.5]], "relaxed_in": "r²SCAN", "starting_structure": "a calculated one from the Materials Project"}, "values": {"conductivity_W_per_m_K": 11, "isotopically_pure_conductivity_W_per_m_K": 11, "conductivity_in_100_nm_grains_W_per_m_K": 7.1, "frequency_below_which_heat_is_carried_in_100_nm_grains_cm-1": {"50%": 177, "90%": 387}, "percent_of_heat_by_the_lowest_three_branches_in_100_nm_grains": 76, "lattice_thermal_diffusivity_mm2_per_s": 3.1, "isochoric_heat_capacity_MJ_per_m3_K": 3.51, "heat_carriers": {"median_free_path_nm": 22, "median_speed_km_per_s": 5.1, "median_lifetime_ps": 4.3, "percent_of_heat_capacity_that_carries_half_the_heat": 0.62}, "frequency_below_which_heat_is_carried_cm-1": {"50%": 99, "90%": 344}, "percent_of_heat_by_frequency_cm-1": {"0 to 50": 13, "50 to 100": 37, "100 to 150": 11, "150 to 200": 12, "200 to 250": 7, "250 to 300": 6, "300 to 350": 3, "350 to 400": 4, "400 to 450": 2, "over 450": 3}, "percent_of_heat_by_branch": {"1": 16, "2": 32, "3": 36, "4": 7, "5": 7, "6": 1}, "modes_that_carry_the_most_heat": [{"branch": 3, "at": "q = (1/21, 1/21, 1/21)", "equivalent_wavevectors": 8, "frequency_cm-1": 58, "speed_km_per_s": 8.7, "lifetime_ps": 48, "percent_of_heat": 12.3}, {"branch": 2, "at": "q = (2/21, 2/21, 0)", "equivalent_wavevectors": 12, "frequency_cm-1": 57, "speed_km_per_s": 5.0, "lifetime_ps": 64, "percent_of_heat": 6.1}, {"branch": 1, "at": "q = (2/21, 0, 0)", "equivalent_wavevectors": 6, "frequency_cm-1": 41, "speed_km_per_s": 5.1, "lifetime_ps": 91, "percent_of_heat": 5.6}, {"branch": 2, "at": "q = (2/21, 0, 0)", "equivalent_wavevectors": 6, "frequency_cm-1": 41, "speed_km_per_s": 5.1, "lifetime_ps": 91, "percent_of_heat": 5.6}, {"branch": 2, "at": "q = (1/7, 1/21, 1/21)", "equivalent_wavevectors": 24, "frequency_cm-1": 61, "speed_km_per_s": 4.5, "lifetime_ps": 22, "percent_of_heat": 3.0}, {"branch": 3, "at": "q = (2/21, 2/21, 0)", "equivalent_wavevectors": 12, "frequency_cm-1": 88, "speed_km_per_s": 7.9, "lifetime_ps": 12, "percent_of_heat": 2.8}, {"branch": 3, "at": "q = (1/7, 1/21, 1/21)", "equivalent_wavevectors": 24, "frequency_cm-1": 99, "speed_km_per_s": 7.9, "lifetime_ps": 5.4, "percent_of_heat": 2.4}, {"branch": 3, "at": "q = (1/7, 1/7, 1/21)", "equivalent_wavevectors": 24, "frequency_cm-1": 135, "speed_km_per_s": 7.6, "lifetime_ps": 4.4, "percent_of_heat": 1.6}], "heat_capacity_weighted_anharmonic_linewidth_percent_of_frequency": 5.9, "cubic_forces_at_classical_thermal_displacements_percent_of_harmonic": 14, "four_phonon_percent_of_heat_carrying_phonons_scattering": 10, "tunnelling_percent_of_conductivity": 5}, "measured": ["Measured on GaN (wurtzite, P63mc): thermal conductivity 2.25 W/(cm K) (300 K).", "Measured on GaN (phase not stated): thermal conductivity 2.1 W/(cm K) (298 K, high-quality single crystal).", "Measured on GaN (P63mc): thermal conductivity 2.3 W/(cm K) (bulk)."], "ground_state": {"method": "r²SCAN", "program": "dft", "energy_above_hull_meV_per_atom": 475, "magnetic_order": "none"}, "notes_on_the_results": {"notes": ["The conductivity would be 11% higher without four-phonon scattering, and 2% lower in the relaxation-time approximation.", "Our own correction for the longest sound waves, which phono3py's mesh samples poorly, gives 13% of the conductivity.", "The grains' walls are taken to scatter every phonon. The conductivity in grains includes 0.56 W/(m K) of tunnelling, which was calculated again with the walls' scattering added to the modes' widths.", "Tunnelling isn't calculated again for the mean values without four-phonon scattering and with one isotope of each element, but is held at 0.58 W/(m K).", "By the fitted force constants, the lowest optical mode at Γ is 252 cm⁻¹, with 83% of its kinetic energy on N and 17% on Ga; and the lowest mode of the waves that double the cell, at L, is 153 cm⁻¹, moving the atoms mostly across the wavevector, with 100% of its kinetic energy on Ga. A mode can be low because its atoms are heavy, so these shares needn't show which atom is held most loosely.", "At 300 K its phonons are strongly damped. Heat then also shifts their frequencies, which is left out, and can change the value by a third or more.", "A separate calculation of its harmonic spectrum, by frozen waves, found no imaginary mode at its own wavevectors.", "The remaining notes are on the crystal's structure and ground state.", "The crystal lies 475 meV per atom above another structure of this formula, one from the Materials Project in space group P6_3mc."]}, "run_times": {"this_property": ["Drawing of randomly displaced supercells: 1 s on 4 vCPUs (AMD EPYC).", "r²SCAN single point, 70 runs: from 7 s (16 atoms, 36 k-points) to 21 s (28 atoms, 32 k-points) on 4 vCPUs (AMD EPYC), summing to 16 min.", "r²SCAN single point, 6 runs: from 5 s (32 atoms, 32 k-points) to 13 s (30 atoms, 60 k-points) on 16 vCPUs (AMD EPYC), summing to 56 s.", "r²SCAN DFPT permittivity and Born charges with their ground state (2 atoms, 8×8×8 k-mesh, further k-points of its own for the field's response): 8 s on 4 vCPUs (AMD EPYC).", "phono3py and FourPhonon, phonon Boltzmann transport with three-phonon scattering and randomly sampled four-phonon processes, after a fit of force constants to given forces (2 atoms, 9,261 three-phonon q-points): 1.9 min on 16 vCPUs (AMD EPYC).", "Together these used 1.8 vCPU-hours."]}}